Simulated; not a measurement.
{"formula": "Nb2O2(Se2O5)(SeO3)2", "space_group": "Pc", "property": "second-order optical susceptibility", "method": {"name": "r²SCAN perturbation theory to third order, for the electrons at low frequency with the ions held", "program": "The DFT code, with our own scripts for the figures over directions", "known_error": "In our tests on 17 crystals with gaps over 1.5 eV in r²SCAN, a main entry was typically 15% from the one measured with infrared light and at worst 3 times it, in NaNO₂, and small entries were far rougher."}, "notes": ["The response has local fields but no excitons, and keeps r²SCAN's own gap, which is about 2.8 eV on its k-mesh, though a mesh can miss the band edges.", "d is half of χ⁽²⁾, in Voigt's notation with x along a, y along b and z normal to both. Symmetry, and Kleinman's at low frequency, gives the entries that aren't listed, and all change sign in the inverted crystal.", "A powder's d is Kurtz and Perry's root mean square over orientations, which ignores phase matching. The largest d is a size, without its sign.", "The remaining notes are on the crystal's structure and ground state.", "The gap in r²SCAN is typically 20 to 30% too narrow, by our tests."], "structure": {"cell": {"a": 11.461, "b": 6.724, "c": 7.59, "beta": 108.95}, "sites": [["Nb", "2a", 0, 0.0043, 0], ["Nb", "2a", 0.3496, 0.4932, 0.8893], ["Se", "2a", 0.0126, 0.4442, 0.7393], ["Se", "2a", 0.336, 0.0567, 0.1524], ["Se", "2a", 0.6613, 0.4824, 0.4333], ["Se", "2a", 0.6739, 0.0709, 0.7794], ["O", "2a", 0.0034, 0.0781, 0.2282], ["O", "2a", 0.011, 0.2871, 0.5592], ["O", "2a", 0.168, 0.4784, 0.8323], ["O", "2a", 0.1828, 0.0144, 0.0538], ["O", "2a", 0.3327, 0.2156, 0.3279], ["O", "2a", 0.3552, 0.4212, 0.6647], ["O", "2a", 0.3595, 0.2133, 0.9899], ["O", "2a", 0.5305, 0.4727, 0.5034], ["O", "2a", 0.5879, 0.0995, 0.3288], ["O", "2a", 0.6775, 0.246, 0.964], ["O", "2a", 0.7669, 0.4157, 0.626], ["O", "2a", 0.8205, 0.0212, 0.3891], ["O", "2a", 0.9921, 0.287, 0.9028]], "relaxed_in": "r²SCAN", "starting_structure": "a calculated one from the Materials Project"}, "values": {"powder_d_pm_per_V": 1.83, "largest_d_with_pump_and_harmonic_polarised_alike_pm_per_V": 3.03, "light_polarised_for_that_d": "at θ = 12° from z and φ = 180° from x", "d_pm_per_V": {"d33": -2.67, "d32": -1.34, "d31": 1.33, "d13": 1.17, "d11": 0.38, "d12": 0.38}, "refractive_indices_for_light_polarised": {"along b": 1.99, "at θ = 8° from z and φ = 180° from x": 2.035, "at θ = 82° from z and φ = 0° from x": 2.122}, "miller_ratio_pm_per_V": 0.056}, "ground_state": {"method": "r²SCAN", "program": "dft", "energy_above_hull_meV_per_atom": 0, "magnetic_order": "none"}, "notes_on_the_results": {"notes": ["Miller's ratio is the powder's d over the cube of the mean linear susceptibility. The run bounds its own numerical error at 0.03 pm/V in an entry of d."]}, "run_times": {"this_property": ["r²SCAN DFPT Raman tensors and χ⁽²⁾ with their ground state (38 atoms, 24 k-points, 60-point k-mesh for the density and further k-points of its own for the field's response): 15 s on one H100 GPU."]}}